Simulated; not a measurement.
{"material": "amorphous SiO₂/largely crystalline HfO₂ with an oxide layer of Tc, at 10.9×10¹⁴ cations/cm²", "family": "thinner and thicker dipole layers between amorphous silica and largely crystalline hafnia", "design": {"dopant": "Tc", "codopant": null, "share": 50, "cations": 12}, "added_cations_1e14_per_cm2": {"Tc": 10.88}, "method": "Learned potentials made this structure. NEP89 quenched the two films, and PET-MAD relaxed them, and then, with every mass set to 25 u, melted the middle of the stack at 5000 K, held it at 3200 K for 4.5 ps, cooled it to 1400 K in 9 ps and then to 100 K, and relaxed it. r²SCAN at 500 eV (PAW, Γ point, dipole correction) then relaxed it for up to 12 steps, towards 0.12 eV/Å. Atoms tagged 0 stayed where the potentials put them, and those tagged 2 moved as one body. The undoped stacks' and crystalline oxides' values were calculated beforehand in the DFT code, with the same PAW files. A threshold shift is the vacuum step of a blank, which is the same stack with a layer of HfO₂, less this stack's. In trials with Tc alone, at eight cations a cell, no chain of bonds joined the silica to the hafnia in 8 of 11 cells. The shift of such a cell is that of two separate faces with the oxide between them, and not of a bonded gate stack. The blank's layer has as many cations as this one. What HSE06 adds to the blank is taken from a blank with eight. No cell was tested for whether bonds still join the silica to the hafnia.", "check_against_measurements": "At this dose the method failed its check. With La, Al and Y, mean shifts from the blank were 0.37 V off, where predicting no shift gives 0.29, though the three came out in the measured order. From the stack with no layer, which wasn't the check's zero, they were 0.20 V off. The measured values were interpolated or scaled from other doses, and the other elements and quantities are unchecked at this one. No measured shift was compared for Tc.", "limits": "There is no silicon channel, gate metal or fixed charge, and the layer was put at the interface by hand. The potentials have no explicit long-range electrostatics. PET-MAD's energies favour large dipoles more than r²SCAN's do, so it probably exaggerates differences between layers. The slab's free faces can set its gap. The melt's height is fixed by an assumed volume for each oxide, which the added thickness mostly repeats.", "note": "This is one small glass. Its step scatters from glass to glass by 0.6 to 1.2 V, depending on the layer, so only the mean of many is a prediction. A state's shares are as the DFT code divides it among the atoms, and another division would give other shares.", "zero_of_the_shifts": "The blank only adds HfO₂ to HfO₂, which should shift nothing, yet its vacuum step lies 0.41 ± 0.05 V from that of the stack with no layer, for an unknown cause. So the zero of these shifts is unsure by about that much, and those from the blank were mostly more negative than the measured ones.", "left_out_of_the_mean_because": "the gap was under 0.2 eV", "r2SCAN": {"vacuum_step_hafnia_less_silica_eV": -2.157, "slab_gap_eV": 0.03, "highest_filled_state_shares": {"O": 0.95, "Si": 0.05, "Hf": 0.0, "Tc": 0.0}, "lowest_empty_state_shares": {"O": 0.44, "Si": 0.0, "Hf": 0.04, "Tc": 0.52}, "threshold_shift_V": 0.409, "largest_force_left_eV_per_angstrom": 1.339, "dopants": {"Tc": {"effective_coordination_number": 3.89, "oxygen_bond_angstrom": 1.719, "share_of_its_oxygens_on_Si": 0.08, "share_of_its_oxygens_on_Hf": 0.37}}, "Si_O_Si_bridges": 45, "oxygens_on_one_Si": 6, "O_O_bonds": 0}, "structure_from_the_learned_potentials": {"cell_angstrom": [10.5, 10.5, 35.0], "elements": "O Si O O O Si Si Si Si O O Si O O O O Si O O O O O O Si O Si O O O O O Si O O O O Si O O Si O O Si O Si Si O O O Si Si Si Si O Si Si O Si O O O Si Si O O O O O O O O O O Hf O O O Hf Hf Hf O O O Hf O O O O Hf Hf Hf Hf O Hf Hf O O O O O Hf Hf O O O Hf Hf Hf O O O O O O O Hf O O O O O O O Hf O O Hf Hf Hf O O Hf O O O O Hf O O O O O O Hf O O O O O O O O O Tc O O O O O O O O Tc O O O O O O O Tc O Tc O O O O Tc O O O Tc O Tc O Tc Tc O O Tc Tc O O O O O Tc O", "tags": "100111011111110000011000110101110111101010111000010100011101000001110001222211122121211111112122112221212221222211121112211212122111221122112212111111111111111111111111111111111111111111111111111111", "positions_angstrom": [[4.617, 9.828, 11.812], [4.524, 10.298, 5.678], [1.972, 4.996, 6.224], [3.334, 0.011, 9.656], [2.246, 4.836, 10.659], [5.086, 2.462, 11.067], [3.104, 3.962, 6.794], [10.159, 6.818, 12.081], [6.027, 9.142, 12.178], [0.919, 8.794, 9.996], [8.773, 6.61, 12.887], [0.705, 9.442, 11.495], [3.672, 1.8, 11.612], [7.513, 4.267, 10.674], [4.598, 0.019, 7.316], [3.506, 0.895, 5.015], [0.924, 6.164, 6.689], [7.426, 4.479, 6.071], [9.435, 8.549, 8.388], [0.68, 5.645, 12.564], [5.387, 8.749, 9.219], [1.912, 10.171, 6.619], [0.801, 6.593, 8.258], [9.848, 1.529, 6.022], [0.4, 8.19, 12.481], [8.066, 5.486, 13.805], [3.828, 8.836, 5.454], [8.408, 1.935, 11.663], [4.62, 3.964, 6.127], [1.554, 3.3, 12.924], [4.296, 6.411, 9.906], [0.02, 7.659, 9.233], [3.237, 8.404, 7.972], [5.994, 2.969, 12.381], [5.326, 4.094, 22.35], [4.881, 3.713, 14.948], [3.422, 0.249, 11.257], [7.57, 10.186, 7.271], [8.28, 4.023, 13.157], [2.565, 8.672, 6.498], [9.949, 10.42, 11.654], [9.697, 3.078, 6.429], [7.535, 3.248, 11.935], [6.064, 7.683, 11.464], [5.658, 7.307, 9.928], [2.15, 1.126, 5.898], [9.974, 0.565, 7.335], [9.91, 5.659, 6.305], [6.497, 2.114, 6.658], [3.646, 4.931, 9.78], [7.138, 0.727, 6.088], [8.487, 0.411, 11.157], [8.919, 4.444, 6.777], [8.658, 4.427, 8.395], [4.135, 9.626, 8.601], [7.289, 4.844, 9.194], [5.921, 1.515, 10.152], [1.944, 4.732, 12.227], [6.092, 4.233, 8.273], [2.024, 10.258, 11.898], [2.488, 2.455, 6.794], [8.942, 10.105, 8.153], [6.124, 3.7, 6.73], [1.508, 7.546, 6.015], [8.492, 1.073, 5.243], [6.891, 6.432, 9.31], [8.578, 0.27, 9.563], [9.874, 6.794, 10.472], [3.309, 4.565, 8.259], [6.03, 0.002, 5.142], [0.724, 1.404, 5.165], [4.629, 3.909, 10.483], [3.638, 2.737, 28.167], [5.388, 3.854, 28.449], [0.141, 5.264, 27.967], [5.382, 5.225, 29.918], [7.09, 2.118, 21.098], [3.654, 0.2, 25.771], [7.063, 5.237, 25.844], [7.141, 1.271, 29.558], [7.139, 0.014, 27.976], [3.66, 4.084, 24.453], [1.887, 10.475, 29.93], [0.438, 10.441, 22.378], [7.136, 7.988, 28.159], [3.162, 5.687, 20.868], [1.84, 9.422, 26.195], [1.987, 6.64, 25.95], [8.901, 4.548, 17.007], [3.549, 5.419, 25.921], [0.247, 5.295, 25.811], [1.966, 2.832, 24.456], [3.626, 5.265, 27.967], [5.304, 2.887, 24.557], [8.892, 3.853, 28.451], [8.885, 5.228, 29.919], [1.907, 4.063, 26.353], [1.227, 0.411, 20.63], [8.894, 10.475, 29.928], [5.389, 10.476, 29.931], [5.386, 9.106, 28.459], [1.712, 8.166, 24.497], [3.635, 0.013, 27.975], [4.852, 6.652, 17.845], [0.141, 2.738, 28.169], [3.632, 6.516, 29.552], [1.889, 3.855, 28.455], [0.159, 0.428, 25.849], [0.14, 0.016, 27.971], [0.134, 7.99, 28.162], [5.392, 2.418, 29.978], [1.881, 7.668, 29.982], [8.792, 9.248, 26.274], [3.704, 9.005, 24.449], [5.34, 4.069, 26.367], [3.64, 1.268, 29.558], [5.587, 6.989, 22.867], [8.13, 3.714, 19.008], [6.935, 4.017, 24.387], [1.891, 2.418, 29.985], [5.386, 7.666, 29.98], [10.403, 9.532, 24.377], [5.191, 6.555, 25.691], [7.133, 6.518, 29.547], [7.151, 9.458, 24.295], [7.131, 5.264, 27.963], [5.55, 8.16, 24.58], [8.886, 9.106, 28.455], [0.14, 1.267, 29.559], [7.796, 5.399, 22.105], [8.841, 8.192, 22.825], [7.216, 0.303, 25.877], [7.142, 2.739, 28.164], [8.882, 7.668, 29.979], [3.686, 1.511, 24.206], [10.277, 7.082, 24.886], [1.884, 9.106, 28.455], [3.634, 7.989, 28.168], [1.904, 1.458, 26.061], [0.325, 1.238, 14.542], [1.885, 5.226, 29.929], [8.89, 2.418, 29.985], [8.892, 0.247, 22.138], [0.134, 6.52, 29.552], [1.509, 8.862, 22.636], [5.839, 8.936, 13.797], [10.457, 3.844, 15.357], [5.517, 1.498, 17.283], [8.898, 1.344, 25.832], [6.387, 1.048, 14.71], [6.692, 8.449, 18.848], [6.176, 10.124, 21.555], [6.632, 7.847, 16.16], [10.292, 7.324, 18.655], [7.556, 7.033, 25.023], [0.779, 1.283, 23.774], [5.439, 9.368, 26.31], [7.36, 9.965, 11.837], [10.385, 5.682, 17.872], [5.908, 5.839, 20.267], [2.486, 6.378, 23.48], [2.844, 2.13, 19.059], [9.397, 2.56, 19.292], [1.315, 7.848, 19.162], [6.665, 1.406, 23.694], [9.686, 8.42, 17.532], [9.256, 7.328, 19.988], [1.6, 0.079, 17.764], [10.328, 2.9, 17.858], [2.2, 3.583, 22.355], [8.849, 8.26, 24.474], [5.487, 1.405, 25.992], [7.215, 0.804, 22.118], [6.383, 5.733, 13.645], [7.85, 0.135, 16.827], [3.632, 0.465, 14.261], [3.042, 8.322, 14.091], [6.879, 1.396, 16.296], [7.619, 5.878, 17.841], [0.558, 5.695, 21.513], [7.806, 2.955, 16.34], [6.144, 5.558, 21.898], [3.385, 5.153, 12.964], [4.76, 5.165, 14.159], [3.733, 10.07, 19.445], [6.429, 7.229, 17.716], [2.373, 0.522, 19.194], [8.848, 0.966, 19.293], [10.224, 2.858, 20.737], [4.212, 9.423, 14.6], [1.042, 2.738, 14.62], [0.483, 4.177, 24.266], [8.457, 5.553, 15.329], [8.911, 4.551, 26.33], [4.366, 9.304, 16.263], [4.265, 6.237, 15.316], [2.081, 5.31, 22.087], [2.384, 2.656, 15.602]]}, "structure_after_r2SCAN": {"cell_angstrom": [10.5, 10.5, 35.0], "elements": "O Si O O O Si Si Si Si O O Si O O O O Si O O O O O O Si O Si O O O O O Si O O O O Si O O Si O O Si O Si Si O O O Si Si Si Si O Si Si O Si O O O Si Si O O O O O O O O O O Hf O O O Hf Hf Hf O O O Hf O O O O Hf Hf Hf Hf O Hf Hf O O O O O Hf Hf O O O Hf Hf Hf O O O O O O O Hf O O O O O O O Hf O O Hf Hf Hf O O Hf O O O O Hf O O O O O O Hf O O O O O O O O O Tc O O O O O O O O Tc O O O O O O O Tc O Tc O O O O Tc O O O Tc O Tc O Tc Tc O O Tc Tc O O O O O Tc O", "tags": "100111011111110000011000110101110111101010111000010100011101000001110001222211122121211111112122112221212221222211121112211212122111221122112212111111111111111111111111111111111111111111111111111111", "positions_angstrom": [[4.734, 9.768, 11.882], [4.524, 10.298, 5.678], [1.972, 4.996, 6.224], [3.375, -0.026, 9.714], [2.32, 5.023, 10.686], [5.06, 2.44, 11.07], [3.104, 3.962, 6.794], [10.167, 6.822, 12.112], [6.179, 9.111, 12.182], [0.94, 8.768, 10.013], [8.806, 6.573, 12.952], [0.758, 9.429, 11.508], [3.745, 1.695, 11.692], [7.477, 4.322, 10.659], [4.598, 0.019, 7.316], [3.506, 0.895, 5.015], [0.924, 6.164, 6.689], [7.426, 4.479, 6.071], [9.435, 8.549, 8.388], [0.731, 5.689, 12.608], [5.408, 8.761, 9.194], [1.912, 10.171, 6.619], [0.801, 6.593, 8.258], [9.848, 1.529, 6.022], [0.351, 8.22, 12.499], [8.129, 5.423, 13.855], [3.828, 8.836, 5.454], [8.449, 1.973, 11.556], [4.62, 3.964, 6.127], [1.704, 3.338, 12.812], [4.421, 6.389, 9.89], [0.019, 7.654, 9.242], [3.237, 8.404, 7.972], [6.035, 2.921, 12.303], [5.786, 2.237, 21.92], [5.046, 3.564, 14.785], [3.509, 0.147, 11.323], [7.57, 10.186, 7.271], [8.286, 3.998, 13.121], [2.565, 8.672, 6.498], [10.084, 10.513, 11.618], [9.697, 3.078, 6.429], [7.561, 3.26, 11.876], [6.221, 7.692, 11.398], [5.747, 7.332, 9.879], [2.15, 1.126, 5.898], [9.974, 0.565, 7.335], [9.91, 5.659, 6.305], [6.497, 2.114, 6.658], [3.682, 4.959, 9.76], [7.138, 0.727, 6.088], [8.593, 0.427, 11.153], [8.919, 4.444, 6.777], [8.658, 4.427, 8.395], [4.135, 9.626, 8.601], [7.298, 4.872, 9.162], [5.868, 1.524, 10.067], [2.035, 4.849, 12.243], [6.092, 4.233, 8.273], [2.132, 10.118, 11.965], [2.488, 2.455, 6.794], [8.942, 10.105, 8.153], [6.124, 3.7, 6.73], [1.508, 7.546, 6.015], [8.492, 1.073, 5.243], [6.965, 6.473, 9.214], [8.591, 0.243, 9.569], [9.881, 6.791, 10.499], [3.309, 4.565, 8.259], [6.03, 0.002, 5.142], [0.724, 1.404, 5.165], [4.546, 3.847, 10.489], [4.166, 1.241, 27.707], [5.916, 2.357, 27.988], [0.669, 3.767, 27.506], [5.909, 3.728, 29.457], [7.135, 0.045, 20.298], [4.179, -1.276, 25.278], [7.56, 3.765, 25.394], [7.669, -0.226, 29.098], [7.667, -1.482, 27.516], [4.151, 2.54, 23.998], [2.415, 8.978, 29.47], [0.903, 8.989, 21.732], [7.663, 6.491, 27.699], [3.422, 4.229, 20.164], [2.29, 7.905, 25.616], [2.552, 5.094, 25.393], [9.248, 4.255, 16.932], [4.104, 3.856, 25.47], [0.77, 3.794, 25.35], [2.425, 1.298, 23.967], [4.154, 3.768, 27.506], [5.823, 1.381, 23.983], [9.42, 2.356, 27.991], [9.413, 3.731, 29.458], [2.414, 2.562, 25.9], [2.097, -0.592, 20.446], [9.421, 8.978, 29.468], [5.916, 8.979, 29.471], [5.914, 7.609, 27.998], [2.404, 6.624, 23.972], [4.163, -1.483, 27.514], [5.383, 6.563, 18.502], [0.668, 1.241, 27.709], [4.16, 5.019, 29.092], [2.417, 2.358, 27.995], [0.628, -1.108, 25.334], [0.668, -1.481, 27.51], [0.662, 6.493, 27.702], [5.92, 0.921, 29.518], [2.409, 6.172, 29.521], [9.414, 7.803, 25.864], [4.293, 7.495, 23.978], [5.892, 2.545, 25.893], [4.168, -0.228, 29.098], [6.315, 5.201, 22.61], [8.702, 3.103, 18.837], [7.35, 2.708, 23.816], [2.419, 0.921, 29.525], [5.914, 6.169, 29.52], [10.594, 8.102, 23.722], [5.722, 5.067, 25.251], [7.661, 5.022, 29.087], [7.78, 7.941, 23.856], [7.659, 3.767, 27.502], [6.126, 6.631, 24.096], [9.414, 7.609, 27.994], [0.668, -0.23, 29.098], [8.338, 3.459, 21.48], [9.144, 6.37, 22.326], [7.771, -1.23, 25.454], [7.67, 1.242, 27.704], [9.41, 6.171, 29.519], [4.173, -0.012, 23.71], [10.815, 5.627, 24.372], [2.412, 7.609, 27.995], [4.162, 6.492, 27.708], [2.403, -0.064, 25.592], [0.434, 1.265, 14.339], [2.413, 3.729, 29.468], [9.418, 0.922, 29.525], [9.302, -1.187, 21.585], [0.662, 5.023, 29.092], [1.979, 7.456, 22.256], [6.063, 8.844, 13.803], [10.734, 3.893, 15.254], [6.114, 1.134, 17.175], [9.402, -0.126, 25.385], [6.548, 1.179, 14.429], [7.732, 8.059, 18.895], [6.599, 8.175, 21.53], [6.836, 7.401, 16.311], [11.294, 7.18, 18.333], [8.172, 5.613, 24.762], [1.212, -0.258, 23.334], [6.007, 7.836, 25.833], [7.483, 9.99, 11.869], [10.653, 5.565, 17.839], [6.217, 4.179, 20.082], [3.107, 4.943, 22.868], [3.801, 1.512, 19.526], [10.012, 1.944, 18.814], [2.458, 7.213, 18.337], [7.165, -0.053, 23.066], [10.758, 8.28, 17.202], [10.788, 7.636, 19.936], [2.587, -0.13, 17.657], [10.937, 2.723, 17.535], [2.644, 2.224, 21.905], [9.393, 6.732, 23.925], [6.026, -0.133, 25.435], [7.558, -0.935, 21.569], [6.427, 5.73, 13.751], [8.21, -0.287, 16.041], [3.824, 0.223, 14.429], [3.337, 8.027, 14.144], [7.298, 1.14, 15.964], [7.885, 5.354, 17.91], [0.916, 4.379, 21.146], [8.349, 2.609, 16.173], [6.695, 3.718, 21.6], [3.439, 5.253, 13.09], [4.826, 5.108, 14.267], [4.645, 9.389, 19.254], [6.938, 6.894, 17.916], [3.326, -0.075, 19.174], [9.495, 0.391, 18.4], [10.811, 1.8, 20.298], [4.448, 9.186, 14.685], [1.228, 2.722, 14.49], [0.963, 2.669, 23.832], [8.589, 5.333, 15.362], [9.414, 3.072, 25.85], [4.693, 8.99, 16.319], [4.402, 5.948, 15.628], [2.491, 3.918, 21.511], [2.592, 2.522, 15.425]]}, "run_times": ["melt and quench of 2 cells with the learned potential PET-MAD, 64 runs (198 atoms): 2,517 to 8,341 s each on 4 vCPUs (AMD EPYC, Intel Xeon).", "r²SCAN relaxation, 91 runs (198 atoms): 390 to 1,770 s each on 16 vCPUs (AMD EPYC, Intel Xeon).", "HSE06 single point (198 atoms): 1,706 s on 16 vCPUs (AMD EPYC).", "r²SCAN relaxation, 2 runs (198 atoms): 1,779 to 1,845 s each on 16 vCPUs (AMD EPYC, Intel Xeon)."]}